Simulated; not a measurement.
{"formula": "CuCo3Pd2Se8", "space_group": "R3m", "property": "plasma frequency and Fermi velocity", "method": {"name": "r²SCAN", "program": "The DFT code and BoltzTraP2 26.3.1", "known_error": "In our tests on 28 metals, its plasma frequencies missed the measured ones by 13% in the median and were mostly too high, most of all in the magnets Fe and FeSn, at 1.7 and 2.6 times the measured."}, "notes": ["BoltzTraP2 interpolated the bands from 111 irreducible k-points. The sums over the Fermi surface are at 300 K, without spin–orbit coupling. The plasma frequency is Drude's, unscreened. All electrons are taken to have one mean free path λ, which isn't calculated. Correlations that make electrons heavier are left out."], "values": {"plasma_frequency_eV": 2.61, "rms_fermi_velocity_1e5_m_per_s": 3.15, "resistivity_times_mean_free_path_1e-16_ohm_m2": 24.2, "lowest_plasma_frequency_eV": 2.45, "highest_plasma_frequency_eV": 2.88, "resistivity_times_mean_free_path_along_best_axis_1e-16_ohm_m2": 22.0, "resistivity_times_mean_free_path_along_worst_axis_1e-16_ohm_m2": 25.5}, "structure": {"cell": {"a": 7.071, "c": 18.009}, "sites": [["Cu", "3a", 0, 0, 0], ["Co", "9b", 0.1664, 0.8336, 0.2052], ["Pd", "3a", 0, 0, 0.3716], ["Pd", "3a", 0, 0, 0.7437], ["Se", "3a", 0, 0, 0.1339], ["Se", "3a", 0, 0, 0.6072], ["Se", "9b", 0.1516, 0.8484, 0.4649], ["Se", "9b", 0.1788, 0.8212, 0.9462]], "relaxed_in": "r²SCAN", "starting_structure": "a calculated one from the Alexandria database"}, "ground_state": {"method": "r²SCAN", "program": "dft", "energy_above_hull_meV_per_atom": 16, "magnetic_order": "none"}, "notes_on_the_results": {"notes": ["The plasma frequency is 2.45 eV in the ab plane and 2.88 along c, with a root mean square of 2.61. On their own k-mesh, these sums have 0.49 states per eV and atom at the Fermi level.", "The resistivity times λ is 25.5 × 10⁻¹⁶ Ω m² in the ab plane and 22.0 along c, with a harmonic mean of 24.2."]}, "run_times": {"this_property": ["r²SCAN single point with band energies, 3 runs (14 atoms, 6×6×6 k-mesh): from 20 s (bands at 44 k-points) to 78 s (bands at 320 k-points) on 16 vCPUs, summing to 2.0 min.", "BoltzTraP2, band interpolation and Boltzmann transport, 2 runs (14 atoms, 5 bands): 2 s (44 irreducible k-points) and 2 s (111 irreducible k-points) on 4 vCPUs (AMD EPYC).", "Together these used 33 vCPU-minutes."]}}